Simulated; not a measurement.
{"formula": "RuPdP", "space_group": "F-43m", "property": "phonon-limited electrical resistivity", "method": {"name": "Harmonic phonons and their coupling to the electrons by linear response in r²SCAN, without spin–orbit coupling, and then the Boltzmann equation, whose result our own script scales to the converged plasma energy", "program": "dft", "known_error": "In our tests it gave 0.35 to 1.6 times the measured resistivities of 37 compounds, and typically 0.85 times."}, "notes": ["The mesh of phonons stands for a supercell 12 Å wide. The electrons' smearing of 0.4 eV, with which the phonons were calculated, can hide a weak charge-density wave. For the sums over the Fermi surface, the phonons and their coupling were interpolated onto a much denser mesh.", "The wire is a square one along an edge of the cubic cell, whose walls scatter every electron diffusely. Wires in other directions may differ: in our two tests on cubic metals, they gave up to 7% more in NiAl, and about twice as much in ReO₃.", "In our tests on 20 superconductors, λ in r²SCAN was typically 1.5 times the value inferred from experiment."], "caution": "Some of these results are doubtful; see the notes after them.", "values": {"resistivity_300K_microohm_cm": 5.3, "resistivity_rise_300K_percent_per_K": 0.38, "resistivity_77K_microohm_cm": 0.68, "resistivity_of_8nm_wire_along_best_of_three_axes_300K_microohm_cm": 17, "current_weighted_mean_free_path_300K_nm": 19, "drude_lifetime_300K_fs": 23, "electronic_thermal_conductivity_by_wiedemann_franz_300K_W_per_m_K": 140, "plasma_energy_eV": 6.3, "root_mean_square_fermi_speed_1e6_m_per_s": 0.77, "states_of_both_spins_at_fermi_level_per_eV_per_atom": 0.37, "electron_phonon_coupling_lambda": 0.2, "transport_electron_phonon_coupling": 0.2, "phonon_energy_below_which_half_of_the_transport_coupling_lies_meV": 20, "phonon_energy_below_which_half_of_the_resistivity_at_77K_lies_meV": 16}, "structure": {"cell": {"a": 5.558}, "sites": [["Ru", "4a", 0, 0, 0], ["Pd", "4b", 0.5, 0.5, 0.5], ["P", "4c", 0.25, 0.25, 0.25]], "relaxed_in": "r²SCAN", "starting_structure": "a calculated one from the Alexandria database"}, "ground_state": {"method": "r²SCAN", "program": "dft", "energy_above_hull_meV_per_atom": 61, "magnetic_order": "none"}, "notes_on_the_results": {"notes": ["In μΩ cm, the resistivity is 1207 times the transport coupling, λ_tr, over the square of the plasma energy in eV, times 0.92 for how fully 300 K excites the phonons, and times 0.96 for the rest: the current favours the states that scatter least, and the bands change within kT of the Fermi level. The rise with temperature and the value at 77 K are by Ziman's formula, which at 77 K lay 10 to 80% above the full Boltzmann equation in our tests.", "The mean free path isn't scaled to the converged plasma energy, and its convergence with the mesh for the Fermi surface wasn't checked. With an eighth of the points on the mesh for the Fermi surface, the resistivity comes out within 1%, and the wire's differs by under 1%. The full mesh's density of states is within 3% of the converged one. The phonons' own mesh wasn't refined. The phonons were calculated directly at none of the wavevectors that would double the primitive cell, so an instability there could be missed.", "The remaining notes are on the crystal's structure and ground state.", "The crystal lies 61 meV per atom above another structure of this formula, one from our own calculations in space group P4/nmm."]}, "run_times": {"this_property": ["r²SCAN single point (3 atoms, 6×6×6 k-mesh): 4 s on 4 vCPUs (Intel Xeon).", "r²SCAN relaxation, 2 runs (3 atoms, 2 steps): 5 s (1,024 k-points) and 8 s (17×17×17 k-mesh) on 4 vCPUs (Intel Xeon).", "r²SCAN DFPT electron–phonon coupling with its ground state, Boltzmann resistivity and Eliashberg equations (3 atoms, 9×9×9 k-mesh, 3×3×3 q-mesh, 26×26×26 fine k- and q-mesh): 4.1 min on 16 vCPUs (Intel Xeon).", "Together these used 66 vCPU-minutes."]}}